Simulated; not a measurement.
{"formula": "BaRhPtSn2", "space_group": "P4/nmm", "property": "Mössbauer parameters", "of": {"nucleus": "119Sn"}, "method": {"name": "r²SCAN", "program": "dft", "known_error": "In our tests its isomer shifts missed 27 measured ones by 0.12 mm/s on average, and its splittings were typically a quarter off, and too large for tin(II)."}, "notes": ["The parameters are for atoms at rest. Velocities are for the γ ray of 23.87 keV. The splitting has the sign of eQVzz, for the excited level's tabulated quadrupole moment Q of −132 mb (Stone, IAEA, INDC(NDS)-0833, 2021). A site's number counts its element's sites in the structure's order.", "The hyperfine field rests on the calculated magnetic order, leaves out its orbital and dipolar parts, and isn't given as a value. At Sb in Pd₂MnSb it was 15% too large (Phys. Rev. C 13, OSTI 7362589).", "The isomer shift is against CaSnO₃ or SnO₂, from the density at the nucleus by a straight line that is fitted to the measured shifts of 27 sites. How well it ranks similar crystals hasn't been tested.", "Spin–orbit coupling is left out, which can move the gradients at and beside Pt and Sn. In our tests it moved some heavy elements' by next to nothing, and Bi's in Bi₂Se₃ by over half.", "The gradients are those of the magnetic state, whose order, uneven filling of the orbitals or slight distortion can give a site a gradient or an asymmetry that the structure's symmetry forbids."], "caution": "The crystal's structure or ground state is in some doubt; see the notes after the results.", "values": {"sites": {"Sn1": {"isomer_shift_mm_per_s": 1.83, "quadrupole_splitting_mm_per_s": 0.96, "Vzz_1e21_V_per_m2": -11.6, "asymmetry": 0, "Vzz_axis": "along c", "contact_hyperfine_field_T": null}, "Sn2": {"isomer_shift_mm_per_s": 1.79, "quadrupole_splitting_mm_per_s": 0.36, "Vzz_1e21_V_per_m2": -4.32, "asymmetry": 0, "Vzz_axis": "along c (towards a neighbouring Pt)", "contact_hyperfine_field_T": null}}, "mean_isomer_shift_mm_per_s": 1.81}, "structure": {"origin_choice": 2, "cell": {"a": 4.674, "c": 10.864}, "sites": [["Ba", "2c", 0.25, 0.25, 0.2457], ["Rh", "2a", 0.75, 0.25, 0], ["Pt", "2c", 0.25, 0.25, 0.629], ["Sn", "2b", 0.75, 0.25, 0.5], ["Sn", "2c", 0.25, 0.25, 0.8825]], "relaxed_in": "r²SCAN", "starting_structure": "a guess, made by putting other elements into another crystal's structure, and relaxing or resizing it with learned potentials"}, "ground_state": {"method": "r²SCAN", "program": "dft", "energy_above_hull_meV_per_atom": 0, "magnetic_order": "ferromagnetic", "kind_of_order_is_decided_in_this_method": false}, "notes_on_the_results": {"notes": ["At Sn1 the calculation gives a contact hyperfine field of −0.3 T, counted as positive along the crystal's net spin moment.", "At Sn2 the calculation gives a contact hyperfine field of +1.2 T, counted as positive along the crystal's net spin moment.", "By Löwdin's projections, Sn1's valence shell holds 1.40 s and 2.64 p electrons, of which the p orbital along the axis of Vzz holds 0.99 electrons, and the two across it 0.83 each on average; Sn2's valence shell holds 1.36 s and 2.67 p electrons, of which the p orbital along the axis of Vzz holds 0.96 electrons, and the two across it 0.86 each on average. These counts move charge from anions to cations, so they compare only between sites with like neighbours, and to about 0.03 electron. In our tests an imbalance of under 0.2 electron followed the gradient poorly. In a few test crystals an s electron was worth about +3.6 mm/s of shift, and a p electron −0.4.", "The remaining notes are on the crystal's structure and ground state.", "The magnetic order is undecided, since the lowest states are too close to rank with confidence. DFT often gives a metal weak moments that the real one lacks, so this one's may not be real."]}, "run_times": {"this_property": ["r²SCAN single point with electric field gradients, 2 runs (10 atoms, spin-polarised): 38 s (768 k-points) and 88 s (1,620 k-points) on 16 vCPUs (AMD EPYC).", "r²SCAN single point (10 atoms, 384 k-points, spin-polarised): 30 s on 16 vCPUs (AMD EPYC).", "Together these used 42 vCPU-minutes."]}}